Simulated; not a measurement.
{"formula": "ErMnSi", "space_group": "Pnma", "property": "altermagnetism and spin splitting", "method": {"name": "r²SCAN", "program": "our DFT code", "known_error": "Its classing of a given order agreed with a second analysis for all 137 antiferromagnets in our tests, so it is as sure as the calculated order and structure."}, "notes": ["In the calculated order, spins are opposed in all of the Mn–Mn pairs at 3.03 Å and in none at 4.08 Å. The real crystal's pattern can be another.", "The class leaves out the moments of the 4f electrons that are held in the core, and so holds only while those have no order of their own.", "The remaining notes are on the crystal's structure and ground state.", "Er is calculated as trivalent, with its 4f electrons held in the core, so their moment and levels are left out. Its PAW file is pslibrary's, regenerated with an added f projector that was set by agreement with VASP.", "A non-collinear magnetic order, of which none was calculated, may be lower.", "r²SCAN can give a metal moments that are too large, or that the real one lacks, and can choose the wrong order.", "r²SCAN's large moments on Mn made several metals' volumes over 5% too large in our tests."], "caution": "The crystal's structure or ground state is in some doubt; see the notes after the results.", "structure": {"cell": {"a": 6.892, "b": 4.083, "c": 7.892}, "sites": [["Er", "4c", 0.0188, 0.25, 0.184], ["Mn", "4c", 0.1454, 0.25, 0.563], ["Si", "4c", 0.2777, 0.25, 0.8848]], "relaxed_in": "r²SCAN", "starting_structure": "a calculated one from the Materials Project"}, "values": {"is_altermagnet_without_4f_moments": false, "largest_spin_moment_within_a_sphere_without_4f_moments_μB": 3.56, "best_other_order_less_best_altermagnet_meV_per_magnetic_atom": -24}, "ground_state": {"method": "r²SCAN", "program": "our DFT code", "energy_above_hull_meV_per_atom": 0, "magnetic_order_without_4f_moments": "antiferromagnetic"}, "notes_on_the_results": {"notes": ["It isn't an altermagnet, since an inversion takes one spin's atoms to the other's, which makes the two spins' bands the same at every k-point. Of the orders that were searched, the best altermagnet lies 24 meV per Mn higher. That compares the best order of each sort on the structure and k-points of the search's rougher runs, and so leaves out what each gains by relaxing.", "The remaining notes are on the crystal's structure and ground state.", "Learned potentials relaxed some other structures of this formula and put them higher, and DFT didn't calculate them, so one may still be lower."]}}